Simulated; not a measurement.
{"formula": "Ba3PN", "space_group": "P6_3/mmc", "property": "band gap", "method": {"name": "HSE06, without phonons or spin–orbit coupling, but for the values that name the coupling", "program": "dft", "known_error": "In our tests on 150 semiconductors to which it gave 1 to 4 eV, HSE06 missed the measured gap by 0.3 eV on average, and was up to about 1 eV too narrow in ionic ones."}, "structure": {"cell": {"a": 7.184, "c": 6.465}, "sites": [["Ba", "6h", 0.8336, 0.6672, 0.25], ["P", "2c", "1/3", "2/3", 0.25], ["N", "2a", 0, 0, 0]], "relaxed_in": "r²SCAN+rVV10", "starting_structure": "a calculated one from the Alexandria database"}, "values": {"band_gap_eV": 1.49, "gap_type": "direct", "valence_top_at": "Γ", "conduction_bottom_at": "Γ", "least_direct_gap_eV": 1.49, "band_gap_with_spin_orbit_eV": 1.48}, "ground_state": {"method": "r²SCAN+rVV10", "program": "dft", "energy_above_hull_meV_per_atom": 14, "band_gap_eV": 1.06, "magnetic_order": "none"}, "notes_on_the_results": {"notes": ["The gap with spin–orbit coupling is HSE06's, less the 0.01 eV that the coupling takes from the gap in r²SCAN on this structure.", "The remaining notes are on the crystal's structure and ground state.", "The crystal lies 14 meV per atom above another structure of this formula, one from our own calculations in space group P2_1/c."]}, "run_times": {"this_property": ["HSE06 single point with band energies (10 atoms, 80 k-points, bands at 3 k-points): 21 s on 16 vCPUs (AMD EPYC).", "r²SCAN single point, 2 runs (10 atoms): 8 s (4×4×4 k-mesh) and 10 s (162 k-points) on 4 vCPUs (AMD EPYC).", "r²SCAN single point with band energies, 2 runs (10 atoms, 4×4×4 k-mesh): 8 s (bands at 3 k-points) and 12 s (bands at 40 k-points) on 4 vCPUs (AMD EPYC).", "r²SCAN+SOC single point with band energies (10 atoms, 4×4×4 k-mesh, with a search for the band edges over many further k-points): 15 s on 16 vCPUs (AMD EPYC).", "Together these used 12 vCPU-minutes.", "Of these, the runs added for a study of the band edges with spin–orbit coupling (methods run: r²SCAN, r²SCAN+SOC) used 6.5 vCPU-minutes.", "A calculation may also rest on runs that weren't added for it."]}}